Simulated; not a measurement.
{"what": "The least recoil energy that knocks F off a surface, as in sputtering and in the ion step of plasma atomic layer etching", "surface": "bare TiN(100), then modified (added F: 2 in the cell, or 2.8 per nm²)", "kick": "It's given to the F atom, along the outward normal.", "series": "Other records change the material, its ending, the modifier, its coverage, the kicked atoms or the angle.", "method": "Born–Oppenheimer molecular dynamics in plane-wave PAW DFT, with r²SCAN in VASP, a cutoff of 400 eV and no dipole correction. It has a shifted 2×2 mesh, Gaussian smearing of 0.2 eV, whose free energy it follows, and the PAW files F, N and Ti_pv.", "search": "The kicked atoms are given one common velocity, and the rest start still, at 0 K. Velocity Verlet moves them on VASP's forces, with no thermostat and a time step that keeps each move under about 0.1 Å. As bonds stretch, the electrons are solved again from spin-polarised starts, and a lower state is taken. A trial near the threshold then goes back to about where that state became the lower. The energy that it still gains is added to the outward motion of the kicked atoms and their ligands. A trial ends once the leading atom has turned back, or has come clear, with whatever it carries, by 2.5 Å more than the covalent radii's sum and at least 4 Å, or by 0.8 Å less once it's over the whole slab and pulled by under 0.2 eV/Å. One that does neither in 1.6 ps or 700 steps, or that nears the slab's next image, counts as not leaving. One that is clear counts as leaving if it has energy to spare. That is its kinetic energy along the normal, less the binding that remains and the numerical drift of the total energy, of which a hot molecule, or one with atoms that weren't kicked, is charged only its rise's share. The binding comes from the slab and the fragment calculated apart, each neutral and as it stands. Kicks are tried until one that takes it off and one that doesn't lie within 6%. That assumes that a stronger kick never does less, which can fail where the atom runs into others or can take them with it. Where that seemed likely, a weaker kick was tried too.", "limits": "This is one site and one direction, and counts only the first flight. What leaves is taken to be neutral, and the electrons stay in their lowest state that was found. Their total spin is free to change, which a real flight may be too quick for, and would then cost more. There are no vibrations, which would spread the threshold, and no spin–orbit coupling, which would lower it for a heavy open-shell atom. It isn't the ion energy at which sputtering begins, since an ion passes on only part of its energy, and that has to be turned outwards.", "check_against_measurements": "Three thresholds in r²SCAN were checked against electron-beam damage. A threshold's largest part is the energy to free an atom, which was checked by 24 elements' cohesive energies, without zero-point or spin–orbit terms. In r²SCAN those are a mean of 0.36 eV (6%) off, and the differences between elements 0.51 eV (25%), of which 94% have the right sign. The three thresholds meet the marks that were set beforehand, and those differences miss theirs, of 20%. Neither check has a surface of this sort, so it's unchecked.", "slab": "Ti₃₂F₂N₃₂, over 71 Å². The slab was cut from the bulk crystal, with 4 atomic layers. The lowest 2 are held at the bulk's places. The modified layer is the lowest, in r²SCAN+rVV10 in our DFT code, of those that learned potentials proposed after 6,177 trial structures. A plasma leaves a layer that is less ordered, and often thicker. Its lattice is r²SCAN+rVV10's, from our DFT code. Its free atoms were relaxed in r²SCAN in VASP, to a largest force of 0.02 eV/Å.", "threshold_in_r²SCAN": {"eV": 6.21, "between_eV": [6.141, 6.479], "found": "where the spare energy vanishes, by interpolation", "the_F_leaves_just_above_it_as": "F", "ratio_to_the_frozen_removal_energy": 1.02}, "doubts": ["Some of these results are doubtful; see the notes after them."], "the_kicked_atoms": {"about": "In r²SCAN, before the kick. Bonds are judged by distance, up to 1.25 times the covalent radii's sum, but none is counted between a compound's cations, and only one for an H on a non-metal. Bader's charges scatter by about 0.1 e between like atoms.", "kicked_mass_Da": 19.0, "depth_of_the_F_under_the_highest_atom_Å": 0.0, "bonds_to_the_rest_Å": {"F–Ti": [1.82]}, "Bader_charges_e": {"the_kicked_F": -0.67, "mean_of_the_atoms_that_hold_it": {"Ti": 2.01}}}, "frozen_removal_energy": {"about": "The energy to take the kicked atoms far away with every atom frozen, theirs and the slab's, as single points on the r²SCAN structure. The slab and the free atoms are each neutral, and each the lowest that a few starting spins led to. The other methods start from r²SCAN's electronic states, and only rVV10 has long-range dispersion. Nothing relaxes, so it's more than a desorption energy.", "eV": {"r²SCAN": 6.11, "r²SCAN+rVV10": 6.16, "PBEsol": 6.26, "RPBE": 5.75}, "the_methods": "agree that it costs energy", "spread_eV": 0.52, "spread_%_of_r²SCAN's": 8.5, "moments_in_r²SCAN_μB": {"free F": 1, "the slab that is left": 0.0}}, "trials_in_r²SCAN": [{"kick_eV": 6.141, "outcome": "F comes clear, but would fall back", "after_fs": 58, "steps_calculated": 33, "highest_rise_Å": 2.94, "kinetic_energy_along_the_normal_eV": 1.32, "binding_that_remains_eV": 1.44, "spare_eV": -0.06, "gained_by_changes_of_spin_state_eV": 0.02, "drift_of_the_total_energy_%_of_the_kick": -0.9}, {"kick_eV": 6.479, "outcome": "F leaves", "after_fs": 54, "steps_calculated": 33, "highest_rise_Å": 2.94, "kinetic_energy_along_the_normal_eV": 1.71, "binding_that_remains_eV": 1.46, "spare_eV": 0.28, "gained_by_changes_of_spin_state_eV": 0.01, "drift_of_the_total_energy_%_of_the_kick": -0.3}, {"kick_eV": 8.851, "outcome": "F leaves", "after_fs": 39, "steps_calculated": 33, "highest_rise_Å": 2.95, "kinetic_energy_along_the_normal_eV": 4.14, "binding_that_remains_eV": 1.52, "spare_eV": 2.62, "gained_by_changes_of_spin_state_eV": 0.02, "drift_of_the_total_energy_%_of_the_kick": -0.1}], "the_slowest_flight_that_left": {"about": "In r²SCAN, after the kick of 6.479 eV. The rise, the kinetic energy and the pull are along the normal, for the centre of mass of the kicked atoms with any ligands that hung on them, less any that have broken away. Their moment is that within the PAW spheres, which hold only part of it.", "columns": ["fs", "rise_Å", "kinetic_energy_eV", "the_cell's_potential_energy_eV", "pull_back_eV_per_Å", "moment_μB"], "rows": [[6.9, 0.54, 5.16, 1.31, 3.23, 0.0], [14.91, 1.07, 3.68, 2.76, 2.38, 0.0], [22.7, 1.51, 2.79, 3.63, 1.66, 0.0], [33.47, 2.05, 2.14, 4.28, 0.83, 0.22], [45.47, 2.58, 1.83, 4.47, 0.46, 0.35]], "hardest_pull_eV_per_Å": 3.23, "at_a_rise_of_Å": 0.54, "as_F_comes_clear": {"angle_from_the_normal_deg": 0, "kinetic_energy_of_its_sideways_motion_eV": 0.0, "kinetic_energy_of_the_slab_eV": 0.31, "largest_move_of_an_atom_of_the_slab_Å": 0.15}}, "least_energy_of_a_particle_that_could_give_the_kick": {"about": "By the kinematics of one elastic head-on collision, from the r²SCAN threshold. They hold only for one direct hit from behind the atom, as by an electron that has crossed a thin foil, and aren't thresholds for a plasma's ions.", "an_ion_eV": {"He": 10.8, "Ne": 6.21, "Ar": 7.1, "Kr": 10.3, "Xe": 14.0}, "an_electron_keV": 51.2}, "tests_of_the_method": {"The frozen removal energy in r²SCAN on a shifted 4×4 mesh": {"eV": 6.1, "difference_eV": -0.01, "difference_%": -0.1}, "The whole search in PBEsol, on the slab relaxed in it at the same lattice": {"eV": 6.21, "difference_eV": 0.0, "difference_%": 0.1, "between_eV": [6.029, 6.361]}, "The whole search in RPBE, on the slab relaxed in it at the same lattice": {"eV": 5.91, "difference_eV": -0.3, "difference_%": -4.8, "between_eV": [5.715, 6.029]}}, "structure": {"about": "In Å, with atoms counted from 0.", "cell": [[8.449, 0.0, 0.0], [0.0, 8.449, 0.0], [0.0, 0.0, 22.3]], "symbols": ["Ti", "Ti", "Ti", "Ti", "Ti", "Ti", "Ti", "Ti", "N", "N", "N", "N", "N", "N", "N", "N", "Ti", "Ti", "Ti", "Ti", "Ti", "Ti", "Ti", "Ti", "N", "N", "N", "N", "N", "N", "N", "N", "Ti", "Ti", "Ti", "Ti", "Ti", "Ti", "Ti", "Ti", "N", "N", "N", "N", "N", "N", "N", "N", "Ti", "Ti", "Ti", "Ti", "Ti", "Ti", "Ti", "Ti", "N", "N", "N", "N", "N", "N", "N", "N", "F", "F"], "positions": [[2.112, 4.224, 2.0], [4.224, 6.336, 2.0], [2.112, 0.0, 2.0], [4.224, 2.112, 2.0], [6.336, 4.224, 2.0], [0.0, 6.336, 2.0], [6.336, 0.0, 2.0], [0.0, 2.112, 2.0], [4.224, 4.224, 2.0], [6.336, 6.336, 2.0], [4.224, 0.0, 2.0], [6.336, 2.112, 2.0], [0.0, 4.224, 2.0], [2.112, 6.336, 2.0], [0.0, 0.0, 2.0], [2.112, 2.112, 2.0], [4.224, 4.224, 4.112], [6.336, 6.336, 4.112], [4.224, 0.0, 4.112], [6.336, 2.112, 4.112], [0.0, 4.224, 4.112], [2.112, 6.336, 4.112], [0.0, 0.0, 4.112], [2.112, 2.112, 4.112], [6.336, 4.224, 4.112], [0.0, 6.336, 4.112], [6.336, 0.0, 4.112], [0.0, 2.112, 4.112], [2.112, 4.224, 4.112], [4.224, 6.336, 4.112], [2.112, 0.0, 4.112], [4.224, 2.112, 4.112], [6.337, 4.224, 6.274], [-0.034, 6.337, 6.279], [6.337, 0.0, 6.274], [-0.034, 2.112, 6.279], [2.112, 4.224, 6.31], [4.259, 6.337, 6.279], [2.112, 0.0, 6.31], [4.259, 2.112, 6.279], [0.004, 4.224, 6.259], [2.112, 6.337, 6.273], [0.004, 0.0, 6.259], [2.112, 2.112, 6.273], [4.22, 4.224, 6.259], [6.337, 6.337, 6.291], [4.22, 0.0, 6.259], [6.337, 2.112, 6.291], [0.0, 4.224, 8.297], [2.112, 6.337, 8.3], [0.0, 0.0, 8.297], [2.112, 2.112, 8.3], [4.224, 4.224, 8.297], [6.337, 6.337, 8.619], [4.224, 0.0, 8.297], [6.337, 2.112, 8.619], [2.112, 4.224, 8.461], [4.218, 6.337, 8.41], [2.112, 0.0, 8.461], [4.218, 2.112, 8.41], [6.337, 4.224, 8.373], [0.006, 6.337, 8.41], [6.337, 0.0, 8.373], [0.006, 2.112, 8.41], [6.337, -2.112, 10.435], [6.337, 2.112, 10.435]], "held_atoms": [0, 1, 2, 3, 4, 5, 6, 7, 8, 9, 10, 11, 12, 13, 14, 15, 16, 17, 18, 19, 20, 21, 22, 23, 24, 25, 26, 27, 28, 29, 30, 31], "kicked_atoms": [64], "direction_of_the_kick": [0, 0, 1], "moves_of_over_0.2_Å_by_the_end_of_the_trial_at_6.479_eV": {"F 64": [0.0, 0.0, 2.94]}}, "notes_on_the_results": {"doubts": ["At 6.141 eV much binding remained where the trajectory stopped, 1.44 eV (23% of the kick). That usually means that the fragment still shares charge with the slab, which r²SCAN exaggerates. Any further loss to the slab is neglected.", "At 6.479 eV much binding remained where the trajectory stopped, 1.46 eV (22% of the kick). That usually means that the fragment still shares charge with the slab, which r²SCAN exaggerates. Any further loss to the slab is neglected."]}, "run_times": ["r²SCAN relaxation in VASP (66 atoms): 1,523 s on 32 vCPUs (Intel Xeon).", "single point in VASP (r²SCAN), 7 runs (65 to 66 atoms): 167 to 581 s each on 32 vCPUs (AMD EPYC, Intel Xeon).", "single points of a free atom or molecule in VASP, in several spin states (r²SCAN) (1 atoms): 45 s on 16 vCPUs (AMD EPYC).", "a leg of a r²SCAN trajectory in VASP, 5 runs (66 atoms): 2,029 to 5,615 s each on 32 vCPUs (AMD EPYC, Intel Xeon).", "PBEsol relaxation in VASP (66 atoms): 722 s on 32 vCPUs (AMD EPYC).", "a leg of a PBEsol trajectory in VASP, 3 runs (66 atoms): 856 to 4,589 s each on 32 vCPUs (AMD EPYC, Intel Xeon).", "single point in VASP (PBEsol), 2 runs (65 atoms): 312 to 325 s each on 32 vCPUs (AMD EPYC).", "single points of a free atom or molecule in VASP, in several spin states (PBEsol) (1 atoms): 35 s on 16 vCPUs (AMD EPYC).", "RPBE relaxation in VASP (66 atoms): 406 s on 32 vCPUs (AMD EPYC).", "a leg of a RPBE trajectory in VASP, 3 runs (66 atoms): 2,799 to 4,867 s each on 32 vCPUs (AMD EPYC).", "single point in VASP (RPBE), 3 runs (65 atoms): 343 to 399 s each on 32 vCPUs (AMD EPYC).", "single points of a free atom or molecule in VASP, in several spin states (RPBE) (1 atoms): 14 s on 16 vCPUs (AMD EPYC).", "single points in VASP (r²SCAN, r²SCAN+rVV10, PBEsol, RPBE), 2 runs (65 to 66 atoms): 277 to 440 s each on 32 vCPUs (AMD EPYC).", "single points of a free atom or molecule in VASP, in several spin states (r²SCAN, r²SCAN+rVV10, PBEsol, RPBE) (1 atoms): 59 s on 16 vCPUs (AMD EPYC).", "r²SCAN single point in VASP, with Bader's charges by critic2 (66 atoms): 201 s on 32 vCPUs (AMD EPYC)."]}